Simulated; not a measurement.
{"formula": "AcAlWO6", "space_group": "P-31c", "property": "electric field gradients and quadrupole couplings", "method": {"name": "r²SCAN", "program": "dft", "known_error": "In our tests on 74 crystals, 83 quadrupole couplings of various elements lay typically 10% from the measured ones, and within 25% four times in five, though small ones can be far off."}, "notes": ["The gradients are for atoms at rest. Vzz is the tensor's principal value of largest size. A coupling is the size of eQVzz/h, for the isotope's tabulated quadrupole moment Q (Stone, IAEA, INDC(NDS)-0833, 2021).", "Spin–orbit coupling is left out, which can move the gradients at and beside W. In our tests it moved some heavy elements' by next to nothing, and Bi's in Bi₂Se₃ by over half.", "We haven't compared a gradient at Ac and W with measurement, so the known error doesn't cover it.", "The remaining notes are on the crystal's structure and ground state.", "In a wide-gap oxide of Ti, V, Nb, Ta, Mo or W, the gap in r²SCAN is typically 0 to 15% below the measured edge of absorption, by our tests.", "With spin–orbit coupling a gap in r²SCAN is usually too narrow, so it needn't be nearer the real one than the gap without."], "values": {"sites": {"Al": {"Vzz_1e21_V_per_m2": -0.43, "asymmetry": 0.0, "Vzz_axis": "along c", "isotope": "27Al", "quadrupole_coupling_size_MHz": 1.52, "highest_NQR_line_MHz": 0.455}, "Ac": {"Vzz_1e21_V_per_m2": -17.9, "asymmetry": 0.0}, "W": {"Vzz_1e21_V_per_m2": 2.9, "asymmetry": 0.0}, "O": {"Vzz_1e21_V_per_m2": 2.02, "asymmetry": 0.31, "isotope": "17O", "quadrupole_coupling_size_MHz": 1.25, "highest_NQR_line_MHz": 0.368}}}, "structure": {"cell": {"a": 5.095, "c": 10.693}, "sites": [["Al", "2c", "1/3", "2/3", 0.25], ["Ac", "2b", 0, 0, 0], ["W", "2d", "2/3", "1/3", 0.25], ["O", "12i", 0.0018, 0.3879, 0.1493]], "relaxed_in": "r²SCAN", "starting_structure": "a calculated one from the Alexandria database"}, "ground_state": {"method": "r²SCAN", "program": "dft", "energy_above_hull_meV_per_atom": 42, "magnetic_order": "none"}, "notes_on_the_results": {"notes": ["By Löwdin's projections, Al's p orbital along the axis of Vzz holds 0.43 electrons, and the two across it 0.43 each on average. These counts move charge from anions to cations, so they compare only between sites with like neighbours, and to about 0.03 electron. In our tests an imbalance of under 0.2 electron followed the gradient poorly."]}, "run_times": {"this_property": ["r²SCAN single point with electric field gradients (18 atoms, 256 k-points): 36 s on 4 vCPUs (Intel Xeon).", "r²SCAN single point (18 atoms, 256 k-points): 42 s on 4 vCPUs (Intel Xeon).", "Together these used 5.2 vCPU-minutes."]}}